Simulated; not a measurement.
{"formula": "Nd2O2Te", "space_group": "I4/mmm", "property": "lattice thermal conductivity", "of": {"temperature_K": 600}, "method": {"name": "the phonons' Boltzmann equation with three-phonon, four-phonon and isotope scattering, and wave-like tunnelling between branches, on forces from r²SCAN", "program": "Our DFT code, phono3py 4.13 and FourPhonon 1.3, with our own scripts for the force constants", "known_error": "In our test of r²SCAN near 300 K on 44 crystals that are bonded in three dimensions, it lay typically 13% above single crystals' measured values and 50% above polycrystals', and one in ten was off by a factor of 2."}, "notes": ["The conductivity is a mean over directions, for the perfect lattice as it is at 0 K, whether or not that survives to this temperature.", "The force constants were fitted to the forces in 102 randomly displaced supercells, with Born charges found by perturbation theory in our DFT code with r²SCAN.", "The strongest bonds set the cubic forces' share, which says little of a loosely held atom.", "The carriers' medians are weighted by the heat that each mode carries, and that of the free path needn't be the product of the other two. These medians follow whichever modes still carry the heat, so more scattering can raise them.", "The carriers' speed along a direction is only its part that way, and the figures that name no direction are of the mean.", "Branches are counted from the lowest at each wavevector.", "The phonons' mesh has 2,890 wavevectors, and a listed mode's share of the heat is that of all its equivalent wavevectors together. The modes nearest Γ also stand for the longer waves that the mesh misses, so their shares, and those of the lowest frequencies, depend on the mesh. The four-phonon rates are sampled at random, so the lifetime and share of a mode that is scattered mostly that way can be far off.", "Tunnelling between branches is in the conductivity, and is left out of the shares of the heat and of the medians.", "The 4f levels of Nd, which scatter phonons and hold heat in a real crystal, are left out.", "Wavevectors q are in the reciprocal axes of the conventional cell.", "Our tests of these vibrations against measurement had no crystal with a partly filled 4f shell in the core.", "The values leave out spin–orbit coupling.", "The remaining notes are on the crystal's structure and ground state.", "Nd is calculated as trivalent, with its 4f electrons held in the core, so their moment and levels are left out. Its PAW file is pslibrary's, regenerated with an added f projector that was set by agreement with VASP.", "The gap in r²SCAN is typically 20 to 30% too narrow, by our tests.", "With spin–orbit coupling a gap in r²SCAN is usually too narrow, so it needn't be nearer the real one than the gap without.", "The ground state's values with spin–orbit coupling are our DFT code's without it, plus the changes that VASP finds in r²SCAN, since our DFT code can't add it with our PAW files that hold 4f electrons in the core."], "caution": "The crystal's structure or ground state is in some doubt; see the notes after the results.", "structure": {"cell": {"a": 4.061, "c": 12.943}, "sites": [["Nd", "4e", 0, 0, 0.34], ["O", "4d", 0, 0.5, 0.25], ["Te", "2a", 0, 0, 0]], "relaxed_in": "r²SCAN", "starting_structure": "a measured one from the Crystallography Open Database"}, "values": {"conductivity_W_per_m_K": 3.3, "conductivity_by_axis_W_per_m_K": {"a": 4.2, "b": 4.2, "c": 1.5}, "isotopically_pure_conductivity_W_per_m_K": 3.3, "conductivity_in_100_nm_grains_W_per_m_K": 2.8, "conductivity_by_axis_within_one_100_nm_grain_W_per_m_K": {"a": 3.6, "b": 3.6, "c": 1.1}, "frequency_below_which_heat_is_carried_in_100_nm_grains_cm-1": {"50%": 85, "90%": 404}, "percent_of_heat_by_the_lowest_three_branches_in_100_nm_grains": 47, "lattice_thermal_diffusivity_mm2_per_s": 1.8, "isochoric_heat_capacity_MJ_per_m3_K": 1.87, "heat_carriers": {"median_free_path_nm": 5.4, "median_speed_km_per_s": 2.3, "median_lifetime_ps": 3.0, "percent_of_heat_capacity_that_carries_half_the_heat": 8.1}, "heat_carriers_along_the_best_direction": {"median_speed_km_per_s": 1.9, "median_lifetime_ps": 2.6, "percent_of_heat_capacity_that_carries_half_the_heat": 6.0}, "heat_carriers_along_the_worst_direction": {"median_speed_km_per_s": 1.8, "median_lifetime_ps": 6.2, "percent_of_heat_capacity_that_carries_half_the_heat": 0.41}, "frequency_below_which_heat_is_carried_cm-1": {"50%": 76, "90%": 396}, "percent_of_heat_by_frequency_cm-1": {"0 to 50": 30, "50 to 100": 33, "100 to 150": 10, "150 to 200": 4, "200 to 250": 0, "250 to 300": 0, "300 to 350": 3, "350 to 400": 11, "400 to 450": 5, "over 450": 4}, "percent_of_heat_by_branch": {"1": 11, "2": 25, "3": 18, "4": 7, "5": 4, "6": 4, "7 to 15": 32}, "modes_that_carry_the_most_heat": [{"branch": 3, "at": "q = (1/17, 0, 0)", "equivalent_wavevectors": 4, "frequency_cm-1": 23, "speed_km_per_s": 4.8, "lifetime_ps": 49, "percent_of_heat": 3.6}, {"branch": 2, "at": "q = (1/17, 0, 1/5)", "equivalent_wavevectors": 8, "frequency_cm-1": 19, "speed_km_per_s": 2.7, "lifetime_ps": 61, "percent_of_heat": 2.5}, {"branch": 2, "at": "q = (1/17, 1/17, 0)", "equivalent_wavevectors": 4, "frequency_cm-1": 21, "speed_km_per_s": 3.0, "lifetime_ps": 78, "percent_of_heat": 1.9}, {"branch": 3, "at": "q = (0, 0, 1/5)", "equivalent_wavevectors": 2, "frequency_cm-1": 21, "speed_km_per_s": 4.1, "lifetime_ps": 44, "percent_of_heat": 1.3}, {"branch": 2, "at": "q = (1/17, 0, 0)", "equivalent_wavevectors": 4, "frequency_cm-1": 13, "speed_km_per_s": 2.6, "lifetime_ps": 49, "percent_of_heat": 1.1}, {"branch": 3, "at": "q = (1/17, 1/17, 0)", "equivalent_wavevectors": 4, "frequency_cm-1": 31, "speed_km_per_s": 4.3, "lifetime_ps": 18, "percent_of_heat": 0.9}, {"branch": 3, "at": "q = (2/17, 0, 0)", "equivalent_wavevectors": 4, "frequency_cm-1": 46, "speed_km_per_s": 4.5, "lifetime_ps": 19, "percent_of_heat": 0.9}, {"branch": 3, "at": "q = (1/17, 0, 1/5)", "equivalent_wavevectors": 8, "frequency_cm-1": 28, "speed_km_per_s": 4.0, "lifetime_ps": 8.6, "percent_of_heat": 0.8}], "heat_capacity_weighted_anharmonic_linewidth_percent_of_frequency": 3.1, "cubic_forces_at_classical_thermal_displacements_percent_of_harmonic": 22, "four_phonon_percent_of_heat_carrying_phonons_scattering": 22, "tunnelling_percent_of_conductivity": 5}, "ground_state": {"method": "r²SCAN", "program": "our DFT code", "energy_above_hull_meV_per_atom": 0, "magnetic_order_without_4f_moments": "none"}, "notes_on_the_results": {"notes": ["The conductivity would be 38% higher without four-phonon scattering, and 4% lower in the relaxation-time approximation.", "Our own correction for the longest sound waves, which phono3py's mesh samples poorly, gives 5% of the conductivity.", "The grains' walls are taken to scatter every phonon. The conductivity in grains includes 0.16 W/(m K) of tunnelling, which was calculated again with the walls' scattering added to the modes' widths. The values by axis within one grain include tunnelling.", "Tunnelling isn't calculated again for the mean values without four-phonon scattering and with one isotope of each element, but is held at 0.16 W/(m K).", "By the fitted force constants, the lowest optical mode at Γ is 69 cm⁻¹, moving the atoms mostly perpendicular to c, with 71% of its kinetic energy on Te and 27% on Nd; and the lowest mode of the waves that double the cell, at the zone-boundary point q = (0, 0, 1), is 34 cm⁻¹, moving the atoms mostly perpendicular to c, with 91% of its kinetic energy on Nd. Under 40 cm⁻¹ the fit can be off by tens of cm⁻¹, and can hide a weak instability. A mode can be low because its atoms are heavy, so these shares needn't show which atom is held most loosely.", "A separate calculation of its harmonic spectrum, by frozen waves, found no imaginary mode at its own wavevectors.", "The remaining notes are on the crystal's structure and ground state.", "The ground state's band edges weren't searched for again with spin–orbit coupling, so its gap with that may be too wide."]}, "run_times": {"this_property": ["Drawing of randomly displaced supercells: 1 s on 4 vCPUs (Intel Xeon).", "Our DFT code, r²SCAN single point, 102 runs: from 14 s (20 atoms, 12 k-points) to 49 s (30 atoms, 12 k-points) on 4 vCPUs, summing to 41 min.", "Our DFT code, r²SCAN single point, 4 runs (30 atoms): from 18 s (3×3×3 k-mesh) to 26 s (36 k-points) on 16 vCPUs, summing to 87 s.", "Our DFT code, r²SCAN DFPT permittivity and Born charges with their ground state (5 atoms, 147 k-points, 256-point k-mesh for the field's response in a reduced basis, 1,872-point k-mesh for the sum of the electric susceptibility): 2.6 min on 4 vCPUs (AMD EPYC).", "phono3py and FourPhonon, phonon Boltzmann transport with three-phonon scattering and randomly sampled four-phonon processes, after a fit of force constants to given forces (5 atoms, 2,890 three-phonon q-points): 2.5 min on 16 vCPUs (AMD EPYC).", "Together these used 4.0 vCPU-hours."]}}